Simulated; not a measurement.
{"formula": "K2PdC2", "space_group": "P-3m1", "property": "Bader charges", "method": {"name": "r²SCAN, with Bader's analysis of the density", "program": "our DFT code", "known_error": "In our tests on over 100 crystals, our DFT code's and VASP's mean charges of an element differed by 0.01 e in the median, and by about 0.3 e at most, in perchlorates, where our DFT code's match a calculation with all the electrons."}, "notes": ["A Bader charge is not an oxidation state: in a salt it's usually smaller, and in an alloy it also counts how the atoms share the space.", "Our own script averages the atoms' charges, and gives any maximum of the density on a bond between two like atoms of a non-metal or metalloid to those atoms.", "The remaining notes are on the crystal's structure and ground state.", "In an intermetallic compound, boride, carbide or silicide of a transition metal, the gap in r²SCAN can be too wide as well as too narrow."], "structure": {"cell": {"a": 5.113, "c": 5.26}, "sites": [["K", "2d", "1/3", "2/3", 0.2826], ["Pd", "1a", 0, 0, 0], ["C", "2c", 0, 0, 0.38]], "relaxed_in": "r²SCAN", "starting_structure": "a calculated one from the Materials Project"}, "values": {"mean_charges_e": {"K": 0.79, "Pd": -0.29, "C": -0.65}, "mean_basin_volumes_Å3": {"K": 23.4, "Pd": 35.3, "C": 18.3}}, "ground_state": {"method": "r²SCAN", "program": "our DFT code", "energy_above_hull_meV_per_atom": 0, "magnetic_order": "none"}, "run_times": {"this_property": ["Our DFT code, r²SCAN single point with Bader charges (5 atoms, 448 k-points): 6 s on 4 vCPUs (AMD EPYC)."]}}